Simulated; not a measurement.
{"formula": "Zr3CoIr2Al3", "space_group": "P-62m", "property": "magnetic ordering temperature, exchange couplings and magnons", "method": {"name": "r²SCAN linear response, with a classical Monte Carlo", "program": "The DFT code and UppASD 6.0.2"}, "notes": ["The spins are turned slightly, with all the electrons free to relax, and the energy is mapped on E = −Σ J e·e over pairs of unit vectors, so a positive J favours parallel spins.", "The model leaves out anisotropy, which can hold a collinear order against a small gain.", "The Curie–Weiss temperature is much rougher than an ordering temperature, and can have the wrong sign where couplings compete.", "A coupling's neighbours are the number of such pairs that an atom of its first site has, on average.", "The values leave out spin–orbit coupling.", "The remaining notes are on the crystal's structure and ground state.", "r²SCAN puts the magnetic metals Cr, Fe and Co too low in energy beside many of their compounds, so one that has been made can seem unstable, most of all where that element is among its competing phases.", "r²SCAN can give a metal moments that are too large, or that the real one lacks, and can choose the wrong order."], "caution": "Some of these results are doubtful; see the notes after them.", "structure": {"cell": {"a": 7.078, "c": 3.477}, "sites": [["Zr", "3f", 0.403, 0, 0], ["Co", "1a", 0, 0, 0], ["Ir", "2d", "1/3", "2/3", 0.5], ["Al", "3g", 0.7545, 0, 0.5]], "relaxed_in": "r²SCAN", "starting_structure": "a calculated one from the Open Quantum Materials Database"}, "values": {"neel_temperature_K": null, "mean_field_temperature_K": null, "curie_weiss_temperature_K": -45, "model_keeps_the_order": false, "magnon_bandwidth_meV": null, "mean_spins_with_what_they_induce_μB": {"Co": 0.5}, "chief_couplings": [{"pair": "Co–Co", "distance_Å": 3.48, "neighbours": 2, "spins": "opposed", "J_meV": -11.1}, {"pair": "Co–Co", "distance_Å": 6.95, "neighbours": 2, "spins": "parallel", "J_meV": 4.3}, {"pair": "Co–Co", "distance_Å": 7.08, "neighbours": 4, "spins": "opposed", "J_meV": 0.32}, {"pair": "Co–Co", "distance_Å": 7.08, "neighbours": 2, "spins": "parallel", "J_meV": 0.16}, {"pair": "Co–Co", "distance_Å": 7.89, "neighbours": 12, "spins": "33% opposed", "J_meV": 0.28}, {"pair": "Co–Co", "distance_Å": 9.92, "neighbours": 12, "spins": "67% opposed", "J_meV": 0.23}, {"pair": "Co–Co", "distance_Å": 10.43, "neighbours": 2, "spins": "opposed", "J_meV": -1.0}]}, "ground_state": {"method": "r²SCAN", "program": "dft", "energy_above_hull_meV_per_atom": 55, "magnetic_order": "antiferromagnetic"}, "notes_on_the_results": {"notes": ["In this calculation it is a metal.", "All of one atom's couplings add up to: Co +33.0 meV. In such a sum each counts as positive where it favours this order. The model fades them out between 12 and 24 Å, and each sum is of the faded ones, though the chief couplings are given whole. In the model, parallel spins lie 22 meV per spin above this order, with the structure held.", "Cooled in UppASD, the model ends in another collinear order, 0.19 meV per spin below this order. That gain is 1.1% of the cooled state's energy. In that state the Co–Co pairs at 7.89 Å that are parallel in this order have a mean cosine of −1.00, and the Co–Co pairs at 9.92 Å that are opposed in this order have a mean cosine of +1.00.", "In a classical Monte Carlo (UppASD) the cooled state orders at 32 K, against 129 K in mean field. Since that state isn't the collinear order that was calculated, neither of its temperatures is given as a value. Couplings from small turns may not hold so far from the calculated order, so they suggest only that turning some spins would lower it. Its couplings of over a twentieth of the strongest join the spins only into chains. The Monte Carlo's figure then rests on what little holds the order together, and on the shape of the sample that was simulated, so it isn't given as a value. Whether and where the real crystal orders would also depend on quantum fluctuations and on the anisotropy, which is left out.", "The response is on a k-mesh of 343 points, with a smearing of 0.1 eV.", "A metal's distant couplings converge slowly. In our test on 142 metals of up to 16 atoms, by the force theorem, a k-mesh 1.5 times as fine, with the couplings faded out by 36 Å, changed the mean-field temperature by a median 1%. It changed those stiffnesses and magnon speeds that we would give as values by a median 3%, and one in ten by over 14%, and it reversed the order's stability against small turns in 9 of the metals."]}, "run_times": {"this_property": ["r²SCAN single point (18 atoms, 72 k-points, spin-polarised, light settings): 32 s on 4 vCPUs (AMD EPYC).", "r²SCAN single point with exchange couplings (18 atoms, 7×7×7 k-mesh, spin-polarised): 14 min on 16 vCPUs (Intel Xeon).", "UppASD, classical Heisenberg Monte Carlo temperature scan with the model's ground state (2 spins and 372 couplings per cell, supercells of some thousands of spins): 3.6 min on 2 vCPUs (AMD EPYC).", "Together these used 3.8 vCPU-hours."]}}